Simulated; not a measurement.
{"material": "amorphous SiO₂/largely crystalline HfO₂ with an oxide layer of Dy, at 10.9×10¹⁴ cations/cm²", "family": "thinner and thicker dipole layers between amorphous silica and largely crystalline hafnia", "design": {"dopant": "Dy", "codopant": null, "share": 50, "cations": 12}, "added_cations_1e14_per_cm2": {"Dy": 10.88}, "method": "Learned potentials made this structure. NEP89 quenched the two films, and PET-MAD relaxed them, and then, with every mass set to 25 u, melted the middle of the stack at 5000 K, held it at 3200 K for 4.5 ps, cooled it to 1400 K in 9 ps and then to 100 K, and relaxed it. r²SCAN in our DFT code at 500 eV (PAW, Γ point, dipole correction) then relaxed it for up to 12 steps, towards 0.12 eV/Å. Atoms tagged 0 stayed where the potentials put them, and those tagged 2 moved as one body. The undoped stacks' and crystalline oxides' values were calculated beforehand in our DFT code, with the same PAW files. A threshold shift is the vacuum step of a blank, which is the same stack with a layer of HfO₂, less this stack's. The learned potential is poor for open 4f shells, so it melted Y in place of Dy, and only the DFT relaxation tells the two apart. There Dy is trivalent, with its 4f electrons held in the core, so their levels are left out of the gap. The blank's layer has as many cations as this one. What HSE06 adds to the blank is taken from a blank with eight. No cell was tested for whether bonds still join the silica to the hafnia.", "check_against_measurements": "At this dose the method failed its check. With La, Al and Y, mean shifts from the blank were 0.37 V off, where predicting no shift gives 0.29, though the three came out in the measured order. From the stack with no layer, which wasn't the check's zero, they were 0.20 V off. The measured values were interpolated or scaled from other doses, and the other elements and quantities are unchecked at this one. Measured with Dy alone, in other stacks: about −0.25 V from a 1 nm cap, of which an unknown share reached the interface (Van Elshocht et al., Journal of Vacuum Science and Technology B 27, 209, 2009).", "limits": "There is no silicon channel, gate metal or fixed charge, and the layer was put at the interface by hand. The potentials have no explicit long-range electrostatics. PET-MAD's energies favour large dipoles more than r²SCAN's do, so it probably exaggerates differences between layers. The slab's free faces can set its gap. The melt's height is fixed by an assumed volume for each oxide, which the added thickness mostly repeats.", "note": "This is one small glass. Its step scatters from glass to glass by 0.6 to 1.2 V, depending on the layer, so only the mean of many is a prediction. A state's shares are as our DFT code divides it among the atoms, and another division would give other shares.", "caution": "Some of these results are doubtful; see the notes after them.", "zero_of_the_shifts": "The blank only adds HfO₂ to HfO₂, which should shift nothing, yet its vacuum step lies 0.41 ± 0.05 V from that of the stack with no layer, for an unknown cause. So the zero of these shifts is unsure by about that much, and those from the blank were mostly more negative than the measured ones.", "threshold_shift_of_all_cells_V": {"mean": -0.648, "standard_error": 0.07, "cells": 127, "mean_from_the_stack_with_no_layer": -0.243}, "r2SCAN": {"vacuum_step_hafnia_less_silica_eV": -1.147, "slab_gap_eV": 4.39, "highest_filled_state_shares": {"O": 0.94, "Si": 0.0, "Hf": 0.02, "Dy": 0.04}, "lowest_empty_state_shares": {"O": 0.4, "Si": 0.0, "Hf": 0.6, "Dy": 0.0}, "threshold_shift_V": 0.447, "largest_force_left_eV_per_angstrom": 0.107, "dopants": {"Dy": {"effective_coordination_number": 5.32, "oxygen_bond_angstrom": 2.263, "share_of_its_oxygens_on_Si": 0.48, "share_of_its_oxygens_on_Hf": 0.52}}, "Si_O_Si_bridges": 39, "oxygens_on_one_Si": 18, "O_O_bonds": 0}, "structure_from_the_learned_potentials": {"cell_angstrom": [10.5, 10.5, 31.0], "elements": "O O O O O O Si Si O Si Si O Si Si O O O Si O O O O O Si O Si O O O O O O Si O O Si Si Si O Si O O O O Si O O O Si O O Si Si Si O Si O O O Si O Si O O O Si O O O Si O O O Hf O Hf O O Hf O O O O O Hf Hf O O O O O O Hf O Hf O O O O Hf O O O O O O Hf Hf Hf Hf O O Hf O O O Hf Hf O O O Hf O O O Hf Hf Hf O Hf O O O Hf Hf O O Hf O O O O O Hf Dy O Dy Dy Dy O O O O Dy O O Dy O O O Dy O O O Dy Dy O O O O O Dy Dy Dy", "tags": "010010110101110000001111100001100101110110010101000011100010001111111111211221122212122212112112111122211112121122222122212122222121121112112111111111111111111111111111111111", "positions_angstrom": [[6.141, 8.973, 7.621], [0.234, 3.657, 12.986], [9.391, 1.949, 9.38], [10.166, 5.298, 6.574], [0.9, 7.883, 10.299], [6.963, 2.756, 8.733], [8.312, 3.217, 9.575], [4.004, 4.402, 14.216], [1.742, 6.793, 5.802], [4.368, 8.75, 10.815], [8.683, 5.002, 7.181], [8.952, 1.879, 13.982], [10.19, 2.914, 14.385], [5.377, 9.973, 18.263], [5.403, 3.307, 6.775], [3.148, 7.397, 7.979], [1.824, 9.548, 8.304], [3.17, 6.574, 6.575], [3.683, 3.306, 8.753], [4.172, 9.455, 9.37], [5.65, 9.213, 11.662], [9.483, 4.162, 15.151], [0.518, 7.507, 12.796], [3.647, 3.106, 10.368], [4.323, 7.124, 10.616], [0.199, 6.823, 6.325], [8.494, 9.266, 6.897], [4.538, 7.1, 5.846], [6.724, 8.22, 5.325], [3.148, 9.552, 11.622], [4.074, 1.635, 10.961], [7.877, 6.436, 6.959], [0.592, 8.653, 8.891], [2.139, 3.177, 10.993], [10.077, 9.801, 9.374], [9.029, 0.444, 9.896], [0.308, 6.776, 11.374], [6.675, 8.945, 12.918], [7.638, 0.006, 9.135], [7.874, 6.503, 11.858], [10.095, 9.922, 13.873], [3.407, 5.007, 6.826], [8.854, 4.558, 8.754], [9.291, 6.34, 11.065], [5.357, 8.448, 6.264], [7.832, 5.648, 13.249], [4.016, 9.436, 6.606], [4.363, 0.694, 13.485], [8.147, 7.855, 6.115], [7.968, 3.675, 6.495], [6.979, 1.038, 6.787], [7.304, 10.127, 7.608], [3.48, 0.645, 12.167], [5.192, 5.758, 10.252], [7.866, 8.088, 12.18], [4.506, 4.257, 7.742], [0.11, 7.644, 7.727], [5.345, 5.358, 8.655], [6.153, 8.088, 14.153], [3.329, 9.028, 8.054], [9.567, 7.525, 5.347], [6.842, 2.643, 7.123], [7.943, 3.416, 11.121], [0.911, 2.352, 15.221], [4.277, 5.804, 15.009], [8.707, 0.226, 14.14], [4.448, 4.445, 10.88], [1.198, 5.454, 11.318], [6.65, 6.042, 10.884], [1.574, 4.125, 12.139], [9.281, 0.325, 11.464], [1.943, 0.947, 12.679], [10.278, 3.678, 25.673], [10.446, 9.135, 15.884], [4.762, 2.899, 20.503], [10.276, 10.368, 24.148], [5.027, 9.25, 23.86], [10.221, 7.88, 21.732], [5.004, 6.841, 21.615], [5.026, 6.528, 23.661], [5.027, 3.998, 23.851], [6.774, 3.679, 25.67], [5.265, 5.711, 19.887], [8.526, 9.253, 23.855], [5.134, 1.098, 21.411], [6.776, 5.117, 24.141], [10.279, 6.484, 25.613], [10.274, 1.235, 25.624], [6.728, 5.321, 22.081], [1.525, 9.248, 23.856], [10.242, 4.385, 18.252], [1.282, 8.113, 19.659], [1.526, 7.776, 25.244], [3.227, 0.598, 21.928], [10.4, 4.154, 20.308], [8.527, 4.003, 23.859], [10.275, 5.326, 21.983], [1.614, 7.863, 16.999], [1.65, 2.946, 20.183], [6.917, 7.073, 18.716], [5.034, 1.277, 23.664], [8.526, 6.53, 23.658], [3.273, 8.924, 25.675], [8.63, 0.091, 19.89], [3.401, 7.945, 21.418], [1.119, 0.236, 19.797], [6.548, 4.061, 20.404], [1.526, 2.529, 25.249], [8.561, 6.613, 21.488], [5.026, 7.777, 25.247], [6.791, 3.964, 15.739], [7.023, 2.401, 21.342], [10.278, 5.115, 24.141], [3.277, 6.481, 25.617], [1.531, 6.525, 23.659], [10.275, 8.925, 25.672], [3.276, 10.362, 24.146], [10.176, 9.223, 20.14], [6.776, 6.485, 25.616], [6.777, 8.926, 25.673], [8.527, 1.283, 23.664], [1.363, 1.316, 21.403], [1.528, 3.996, 23.855], [6.78, 7.574, 20.863], [3.278, 3.676, 25.672], [3.277, 5.114, 24.142], [8.526, 7.78, 25.243], [5.028, 2.531, 25.246], [3.279, 1.234, 25.616], [8.469, 1.079, 21.59], [1.522, 1.276, 23.666], [6.75, 10.488, 22.082], [8.134, 6.084, 17.391], [6.777, 10.368, 24.148], [8.295, 3.972, 17.123], [5.915, 0.778, 17.407], [2.97, 1.573, 17.246], [8.527, 2.53, 25.25], [9.07, 2.197, 17.27], [9.964, 2.477, 21.336], [6.781, 1.236, 25.624], [3.315, 5.445, 21.988], [1.49, 5.344, 16.223], [1.619, 6.994, 21.438], [2.162, 9.861, 18.009], [6.737, 9.017, 18.281], [7.268, 3.515, 13.163], [8.188, 0.358, 17.757], [6.52, 6.295, 15.323], [8.968, 7.512, 19.542], [4.146, 9.102, 17.71], [2.579, 4.571, 13.346], [3.729, 3.212, 15.295], [4.984, 2.855, 17.146], [9.817, 7.273, 15.678], [5.588, 6.704, 17.262], [10.495, 6.697, 17.972], [10.066, 9.417, 17.846], [5.055, 0.04, 19.753], [8.612, 10.253, 15.694], [2.798, 1.155, 14.957], [5.262, 4.037, 13.316], [7.34, 10.384, 13.367], [1.648, 10.084, 15.8], [3.283, 4.386, 20.064], [0.355, 5.89, 14.521], [8.416, 4.98, 20.182], [10.295, 10.49, 21.997], [3.46, 4.416, 17.89], [6.76, 3.583, 18.444], [1.38, 5.612, 19.936], [0.623, 9.798, 11.995], [3.39, 6.532, 16.904], [1.544, 3.368, 17.176]]}, "structure_after_r2SCAN": {"cell_angstrom": [10.5, 10.5, 31.0], "elements": "O O O O O O Si Si O Si Si O Si Si O O O Si O O O O O Si O Si O O O O O O Si O O Si Si Si O Si O O O O Si O O O Si O O Si Si Si O Si O O O Si O Si O O O Si O O O Si O O O Hf O Hf O O Hf O O O O O Hf Hf O O O O O O Hf O Hf O O O O Hf O O O O O O Hf Hf Hf Hf O O Hf O O O Hf Hf O O O Hf O O O Hf Hf Hf O Hf O O O Hf Hf O O Hf O O O O O Hf Dy O Dy Dy Dy O O O O Dy O O Dy O O O Dy O O O Dy Dy O O O O O Dy Dy Dy", "tags": "010010110101110000001111100001100101110110010101000011100010001111111111211221122212122212112112111122211112121122222122212122222121121112112111111111111111111111111111111111", "positions_angstrom": [[6.141, 8.973, 7.621], [0.179, 3.76, 12.829], [9.391, 1.949, 9.38], [10.166, 5.298, 6.574], [0.996, 7.92, 10.274], [6.963, 2.756, 8.733], [8.309, 3.222, 9.584], [3.978, 4.543, 14.141], [1.742, 6.793, 5.802], [4.329, 8.74, 10.807], [8.683, 5.002, 7.181], [8.924, 1.97, 13.746], [10.119, 3.019, 14.196], [5.074, 10.278, 18.109], [5.403, 3.307, 6.775], [3.148, 7.397, 7.979], [1.824, 9.548, 8.304], [3.17, 6.574, 6.575], [3.683, 3.306, 8.753], [4.172, 9.455, 9.37], [5.626, 9.272, 11.563], [9.265, 4.183, 14.941], [0.394, 7.552, 12.713], [3.613, 3.102, 10.357], [4.317, 7.109, 10.626], [0.199, 6.823, 6.325], [8.494, 9.266, 6.897], [4.538, 7.1, 5.846], [6.724, 8.22, 5.325], [3.116, 9.542, 11.628], [4.015, 1.642, 10.981], [7.877, 6.436, 6.959], [0.592, 8.653, 8.891], [2.061, 3.2, 10.852], [10.077, 9.801, 9.374], [9.023, 0.45, 9.885], [0.331, 6.81, 11.283], [6.671, 8.999, 12.775], [7.638, 0.006, 9.135], [7.945, 6.606, 11.696], [10.0, 9.958, 13.793], [3.407, 5.007, 6.826], [8.854, 4.558, 8.754], [9.325, 6.452, 10.832], [5.357, 8.448, 6.264], [8.117, 5.818, 13.119], [4.016, 9.436, 6.606], [4.279, 0.72, 13.511], [8.147, 7.855, 6.115], [7.968, 3.675, 6.495], [6.979, 1.038, 6.787], [7.304, 10.127, 7.608], [3.427, 0.641, 12.18], [5.188, 5.742, 10.262], [7.872, 8.189, 12.0], [4.506, 4.257, 7.742], [0.11, 7.644, 7.727], [5.345, 5.358, 8.655], [6.137, 8.129, 13.986], [3.329, 9.028, 8.054], [9.567, 7.525, 5.347], [6.842, 2.643, 7.123], [7.939, 3.466, 11.12], [0.82, 2.507, 15.083], [3.939, 5.977, 14.916], [8.641, 0.347, 13.946], [4.467, 4.408, 10.885], [1.265, 5.53, 11.268], [6.662, 6.047, 10.869], [1.561, 4.149, 12.038], [9.265, 0.346, 11.452], [1.883, 0.957, 12.654], [9.833, 4.103, 25.523], [10.261, 9.374, 15.844], [4.374, 3.212, 20.092], [9.831, 10.794, 23.998], [4.581, 9.676, 23.71], [9.789, 8.291, 21.606], [4.592, 7.208, 21.462], [4.581, 6.954, 23.511], [4.582, 4.424, 23.701], [6.329, 4.104, 25.52], [4.865, 6.028, 19.734], [8.081, 9.679, 23.705], [4.704, 1.476, 21.215], [6.331, 5.542, 23.991], [9.834, 6.91, 25.463], [9.829, 1.66, 25.474], [6.292, 5.715, 21.932], [1.08, 9.674, 23.706], [9.893, 4.756, 18.145], [0.907, 8.553, 19.591], [1.08, 8.202, 25.095], [2.798, 1.02, 21.764], [9.99, 4.556, 20.207], [8.082, 4.429, 23.709], [9.843, 5.735, 21.848], [1.252, 8.121, 16.956], [1.24, 3.38, 20.185], [6.511, 7.362, 18.551], [4.589, 1.703, 23.514], [8.081, 6.956, 23.508], [2.828, 9.35, 25.525], [8.201, 0.492, 19.73], [3.007, 8.333, 21.275], [0.701, 0.657, 19.669], [6.157, 4.419, 20.274], [1.081, 2.955, 25.099], [8.136, 7.028, 21.34], [4.58, 8.203, 25.098], [6.698, 4.204, 15.621], [6.507, 2.808, 21.332], [9.833, 5.54, 23.992], [2.832, 6.907, 25.467], [1.086, 6.951, 23.509], [9.829, 9.351, 25.522], [2.831, 10.788, 23.997], [9.758, 9.63, 20.004], [6.33, 6.91, 25.466], [6.332, 9.352, 25.523], [8.082, 1.708, 23.514], [0.912, 1.712, 21.279], [1.083, 4.422, 23.705], [6.346, 7.944, 20.687], [2.832, 4.101, 25.522], [2.832, 5.54, 23.992], [8.08, 8.206, 25.093], [4.583, 2.956, 25.096], [2.834, 1.659, 25.466], [8.005, 1.476, 21.434], [1.077, 1.702, 23.516], [6.3, 10.874, 21.921], [7.747, 6.334, 17.281], [6.331, 10.794, 23.998], [8.019, 4.208, 17.086], [5.624, 1.077, 17.26], [2.655, 1.898, 17.246], [8.082, 2.956, 25.1], [8.963, 2.486, 17.214], [9.47, 2.874, 21.144], [6.336, 1.661, 25.474], [2.898, 5.838, 21.836], [1.108, 5.523, 15.941], [1.205, 7.405, 21.31], [1.864, 10.146, 18.013], [6.416, 9.308, 18.108], [7.316, 3.766, 13.2], [7.903, 0.672, 17.553], [6.158, 6.408, 15.256], [8.576, 7.88, 19.414], [3.831, 9.445, 17.548], [2.669, 4.376, 13.175], [3.851, 3.316, 15.205], [4.563, 3.078, 17.289], [9.492, 7.542, 15.67], [5.171, 6.95, 17.137], [10.069, 7.034, 17.908], [9.733, 9.735, 17.771], [4.691, 0.367, 19.586], [8.484, 10.557, 15.541], [2.725, 1.333, 14.958], [5.379, 4.599, 13.365], [7.276, 10.449, 13.216], [1.443, 10.366, 15.824], [2.865, 4.772, 19.914], [-0.251, 6.123, 14.368], [7.993, 5.384, 20.037], [9.828, 10.907, 21.858], [2.968, 4.716, 17.75], [6.525, 3.782, 18.379], [0.96, 6.036, 19.8], [0.595, 9.814, 11.953], [2.943, 6.704, 16.702], [1.073, 3.61, 17.03]]}, "notes_on_the_results": {"known_limit": "Where our DFT code holds a lanthanide's 4f shell in the core, it uses pslibrary's PAW files with an added f projector. That projector was set by agreement with VASP, so a repeat in VASP isn't wholly independent. "}, "run_times": ["melt and quench of 2 cells with the learned potential PET-MAD, 64 runs (174 atoms): 2,479 to 5,408 s each on 4 vCPUs (AMD EPYC, Intel Xeon).", "r²SCAN relaxation in our DFT code, 127 runs (174 atoms): 151 to 1,354 s each on 16 vCPUs (AMD EPYC, Intel Xeon).", "HSE06 single point in our DFT code, 4 runs (174 atoms): 646 to 1,273 s each on 16 vCPUs (AMD EPYC, Intel Xeon)."]}